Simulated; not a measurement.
{"formula": "HgCd3Te4", "space_group": "P-43m", "property": "electronic permittivity and Born charges", "method": {"name": "HSE06 perturbation theory, with the ions held, on the structure from r²SCAN+rVV10", "program": "dft", "known_error": "In our tests of HSE06 on 19 crystals without moments, the electronic permittivity was typically 2% from the measured one, and at worst 35% too low."}, "notes": ["The structure's stability wasn't tested in HSE06.", "The remaining notes are on the crystal's structure and ground state.", "The ground state's two gaps alone don't show whether spin–orbit coupling has inverted the bands.", "Without spin–orbit coupling, a narrow gap in r²SCAN+rVV10 of a compound of Sb, Te, Hg or Tl can be too wide as well as too narrow.", "With spin–orbit coupling a gap in r²SCAN+rVV10 is usually too narrow, unless the bands are inverted, so it needn't be nearer the real one than the gap without."], "caution": "Some of these results are doubtful; see the notes after them.", "structure": {"cell": {"a": 6.519}, "sites": [["Hg", "1a", 0, 0, 0], ["Cd", "3c", 0, 0.5, 0.5], ["Te", "4e", 0.2506, 0.2506, 0.2506]], "relaxed_in": "r²SCAN+rVV10", "starting_structure": "an ordered model of a disordered alloy, made by putting other elements into a structure from the Materials Project or the Crystallography Open Database and relaxing it with the learned potential PET-OMat"}, "values": {"electronic_permittivity": null, "refractive_index": null, "principal_refractive_indices": null, "birefringence": null, "reflectance_below_the_gap": null, "electronic_polarisability_Å3_per_formula_unit": null, "electronic_permittivity_tensor": null, "born_charges_e": null}, "ground_state": {"method": "r²SCAN+rVV10", "program": "dft", "energy_above_hull_meV_per_atom": 4, "magnetic_order": "none"}, "notes_on_the_results": {"notes": ["The numbers that follow are only as calculated, and are too unsure to count as results. The response to a field didn't converge with the k-points of our usual mesh, nor with those of a finer one. The DFT code puts the error of ε∞ at 0.99.", "Electronic permittivity ε∞, with the ions held: 7.96. Well below the gap and above the vibrations, the mean gives a refractive index of 2.821.", "Born charges in e, as means over directions: Hg +2.70, Cd +2.23, Te −2.34.", "Where the gap without exact exchange is narrow or closed, as it is here, HSE06's electronic permittivity can be far off.", "Spin–orbit coupling may invert the bands, and these values, which leave it out, could then be far off."]}, "run_times": {"this_property": ["HSE06 single point (8 atoms, 32 k-points): 17 s on 16 vCPUs (AMD EPYC).", "HSE06 DFPT permittivity and Born charges with their ground state, 2 runs (8 atoms, 2×2×2 k-mesh for the exact exchange in that response): 10 min (32 k-points, 144-point k-mesh for the field's response in a reduced basis) and 13 min (108 k-points, 384-point k-mesh for the field's response in a reduced basis) on 32 vCPUs (AMD EPYC).", "Together these used 13 vCPU-hours."]}}